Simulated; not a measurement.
{"formula": "Ge2AsS2", "space_group": "C2/m", "property": "Seebeck coefficient against doping and temperature", "of": {"carriers": "holes"}, "method": {"name": "Boltzmann equation at a constant relaxation time, on HSE06's bands with spin–orbit coupling, as our own script fitted them to its levels and r²SCAN's", "program": "The DFT code and BoltzTraP2 26.3.1", "known_error": "In our tests on five undoped semimetals at 300 K, it had the wrong sign in two, and missed the measured coefficients by 8 to 79 μV/K, while it gave another, Fe₂VAl, a false gap of about 1 eV. In later tests with the DFT code on ScAs and WSi₂, whose bands overlap by over 1 eV, it had the right signs, and missed their small coefficients by up to 7 μV/K. Our only test on a doped crystal whose bands overlap by over 0.1 eV in r²SCAN was Cu₃SbSe₄, which is really a semiconductor, and there it missed measured coefficients by up to 370 μV/K. Our checks add no k-points between the lines that a note describes, so a value can occasionally be off by several times what they show, above all where many bands cross near an edge, as in a supercell."}, "notes": ["Each mass is that of one parabolic band with as many holes and the same conductivity or Seebeck coefficient. Those are of the holes alone, and count the undoped crystal's own among them.", "While one sign of carrier conducts, the coefficient depends on how the relaxation time changes with energy, and not on its length. The second set of values has scattering in proportion to the density of states, which in doped crystals missed measurements by more, nearly always falling short, and sometimes had the wrong sign. Among undoped semimetals it had the measured sign in CoSi, NbP, NbAs, TaAs and ScAs, but on r²SCAN's bands not in Fe₂VAl.", "Doping only moves the Fermi level in the static crystal's bands, which is crude at 10²¹ per cm³. Phonon drag and polarons are left out, and whether the crystal can be so doped or so heated isn't calculated."], "caution": "Some of these results are doubtful; see the notes after them.", "structure": {"cell": {"a": 19.172, "b": 3.482, "c": 7.141, "beta": 97.17}, "sites": [["Ge", "4i", 0.1053, 0, 0.3783], ["Ge", "4i", 0.3371, 0, 0.0869], ["As", "4i", 0.2378, 0, 0.3831], ["S", "4i", 0.0969, 0, 0.759], ["S", "4i", 0.4273, 0, 0.8272]], "relaxed_in": "r²SCAN+rVV10", "starting_structure": "a calculated one from the Alexandria database"}, "values": {"net_doping_per_cm3": [1e+18, 1e+19, 1e+20, 1e+21], "seebeck_coefficient_microvolt_per_K": {"300 K": [5, 5, 5, 2], "600 K": [10, 10, 9, 4], "900 K": [14, 14, 13, 5]}, "seebeck_coefficient_with_scattering_by_density_of_states_microvolt_per_K": {"300 K": [2, 2, 2, -5], "600 K": [4, 4, 3, -10], "900 K": [5, 5, 3, -13]}, "seebeck_coefficient_by_axis_microvolt_per_K": {"best conducting": {"300 K": [6, 6, 5, 2], "600 K": [11, 11, 11, 4], "900 K": [16, 16, 15, 5]}, "second": {"300 K": [4, 4, 3, 2], "600 K": [7, 7, 7, 3], "900 K": [10, 9, 9, 4]}, "third": {"300 K": [null, null, null, null], "600 K": [null, null, null, null], "900 K": [null, null, null, null]}}, "conductivity_over_relaxation_time_1e18_per_ohm_m_s": {"300 K": [140, 140, 140, 150], "600 K": [130, 130, 140, 140], "900 K": [130, 130, 130, 140]}, "conductivity_over_relaxation_time_by_axis_1e18_per_ohm_m_s": {"best conducting": {"300 K": [250, 250, 250, 270], "600 K": [250, 250, 250, 270], "900 K": [240, 240, 250, 260]}, "second": {"300 K": [150, 150, 150, 160], "600 K": [150, 150, 150, 160], "900 K": [150, 150, 150, 160]}, "third": {"300 K": [null, null, null, null], "600 K": [null, null, null, null], "900 K": [null, null, null, null]}}, "undoped_seebeck_coefficient_microvolt_per_K": {"300 K": 5, "600 K": 10, "900 K": 14}, "undoped_seebeck_coefficient_with_scattering_by_density_of_states_microvolt_per_K": {"300 K": 2, "600 K": 4, "900 K": 5}, "undoped_seebeck_coefficient_by_axis_microvolt_per_K": {"best conducting": {"300 K": 6, "600 K": 11, "900 K": 16}, "second": {"300 K": 4, "600 K": 7, "900 K": 10}, "third": {"300 K": null, "600 K": null, "900 K": null}}, "undoped_conductivity_over_relaxation_time_1e18_per_ohm_m_s": {"300 K": 140, "600 K": 130, "900 K": 130}, "undoped_conductivity_over_relaxation_time_by_axis_1e18_per_ohm_m_s": {"best conducting": {"300 K": 250, "600 K": 250, "900 K": 240}, "second": {"300 K": 150, "600 K": 150, "900 K": 150}, "third": {"300 K": null, "600 K": null, "900 K": null}}, "undoped_carriers_of_each_sign_per_cm3": {"300 K": 2e+21, "600 K": 2e+21, "900 K": 2e+21}, "fermi_level_below_the_valence_band_top_eV": {"300 K": [0.75, 0.76, 0.77, 0.9], "600 K": [0.75, 0.75, 0.77, 0.9], "900 K": [0.75, 0.75, 0.76, 0.89]}, "conductivity_mass_in_electron_masses": {"300 K": [0.74, 0.74, 0.75, 0.85], "600 K": [0.76, 0.76, 0.76, 0.87], "900 K": [0.78, 0.78, 0.79, 0.91]}, "seebeck_mass_in_electron_masses": {"300 K": [0.48, 0.47, 0.46, 0.32], "600 K": [0.45, 0.45, 0.44, 0.3], "900 K": [0.41, 0.41, 0.4, 0.26]}, "highest_power_factor_over_relaxation_time_1e10_W_per_m_K2_s": {"300 K": 0.33, "600 K": 1.3, "900 K": 2.5}, "doping_at_that_power_factor_per_cm3": {"300 K": 1e+17, "600 K": 1e+17, "900 K": 1e+17}, "seebeck_coefficient_at_that_power_factor_microvolt_per_K": {"300 K": 5, "600 K": 10, "900 K": 14}, "overlap_of_these_bands_eV": 1.95}, "ground_state": {"method": "r²SCAN+rVV10", "program": "dft", "energy_above_hull_meV_per_atom": 197, "magnetic_order": "none"}, "notes_on_the_results": {"notes": ["The bands are r²SCAN's, corrected by a fit to HSE06's own levels at 39 k-points. Near the edges the fit misses a point that is left out of it by about 1 meV, on average.", "The bands have an overlap of 1.95 eV, against an overlap of 1.73 eV in r²SCAN with spin–orbit coupling. A narrow gap or an overlap can change much with the method, and these results with it. HSE06 was made self-consistent on a thin k-mesh, which can widen a narrow gap by about 0.05 eV.", "Within 0.3 eV of their top, the valence bands have maxima at a point near k = (0.99, 0.06, −0.5) (2 valleys). Here k is in the reciprocal axes of the conventional cell. Valleys with a barrier of under 15 meV between them count as one. Where two bands cross, the interpolation can make the crossing look like a valley.", "The sums count the calculated bands' states within 1.2 eV of the band edges, with BoltzTraP2's limit on the Fermi function's argument (fd._FD_XMAX) set to 60. For the second set, our script finds the mean squared velocity at each energy in bins of 0.005 meV, on up to eight randomly shifted k-meshes.", "BoltzTraP2 interpolated the bands from 2,521 k-points that symmetry leaves distinct, and misses further points in and around the overlap by about 1 meV. The crystal's lattice planes lie up to 9.5 Å apart, so each k-point near a band edge was put on a line of 16 across the zone, at right angles to those planes. As a check, the sums were repeated with lines of half as many, and with a Fourier series that is smoother from one line to the next, and on a coarser mesh of the interpolated bands, each time with other random shifts. That changes the given tables of Seebeck coefficients and conductivities by 1% or less, with a coefficient's size taken as at least 86 μV/K and at most 500. The values along an axis are null wherever it conducts under 2% as well as the best, since the fit's errors of a few meV can exceed the bands' own dispersion along it.", "If the real crystal has a gap, even HSE06 may leave it too narrow or closed, since the structure was relaxed without one, which can move the bonds that set it.", "The undoped crystal's own electrons and holes change the coefficient by 10 μV/K or more up to 10²¹ per cm³ at 300 K, up to 10²¹ at 600 K and up to 10²¹ at 900 K, and the second set's often at heavier doping and lower temperature too. Those values hang on the overlap, and on giving electrons and holes the same relaxation time.", "The undoped values hang on the overlap, and the coefficient above all on the assumption that electrons and holes have the same relaxation time.", "The values without an axis are for grains of all orientations side by side. In so low a symmetry the axes are the conductivity's principal ones, which are found anew at each doping and temperature. It can conduct under 5% as well along the third as it does at best, so the coefficient there is of little use, and a few carriers of the other sign can set it.", "The highest power factor is sought among the dopings of 10¹⁷ to 10²¹ per cm³ that give the coefficient the carriers' own sign, and leave the Fermi level within 0.5 eV of the overlap. At 300, 600 and 900 K it is still rising at one of those limits. At 300, 600 and 900 K its coefficient is under 100 μV/K in size, so the carriers' own conduction of heat would leave a poor thermoelectric.", "The remaining notes are on the crystal's structure and ground state.", "Started from a learned potential's guess instead, DFT relaxes the crystal into another form, with space group C2/m and 22.35 Å³ per atom, which is 44 meV per atom lower, and which the energy above the hull doesn't count."]}, "run_times": {"this_property": ["r²SCAN single point (10 atoms, 40 k-points): 9 s on 4 vCPUs (AMD EPYC).", "r²SCAN single point (10 atoms, 400 k-points): 9 s on 16 vCPUs (AMD EPYC).", "r²SCAN single point with band energies (10 atoms, 225 k-points, bands at 264 k-points): 16 s on 16 vCPUs (AMD EPYC).", "r²SCAN+SOC single point with band energies, 10 runs (10 atoms, 240 k-points): from 18 s (bands at 10 k-points) to 45 s (bands at 131 k-points) on 16 vCPUs (AMD EPYC), summing to 5.4 min.", "Gaussian-process model of a hybrid's correction to the bands, 3 runs: 1 s each on 4 vCPUs (Intel Xeon), summing to 3 s.", "HSE06+SOC single point with band energies, 2 runs (10 atoms, 25 k-points, light settings): 79 s (bands at 12 k-points) and 95 s (bands at 18 k-points) on 16 vCPUs (AMD EPYC).", "r²SCAN+SOC single point with band energies, 15 runs (10 atoms, 240 k-points): from 37 s to 9.7 min (both of those: bands at 128 k-points) on 16 vCPUs (Intel Xeon), summing to 28 min.", "BoltzTraP2, band interpolation and Boltzmann transport, 3 runs (10 atoms, 10 bands): from 82 s (1,307 irreducible k-points) to 4.6 min (2,521 irreducible k-points) on 16 vCPUs, summing to 8.5 min.", "BoltzTraP2, band interpolation and Boltzmann transport (10 atoms, 10 bands, 2,521 irreducible k-points): 93 s on 4 vCPUs (Intel Xeon).", "BoltzTraP2, band interpolation and search for valleys (10 atoms, 10 bands, 606 irreducible k-points): 25 s on 4 vCPUs (AMD EPYC).", "Together these used 12 vCPU-hours."]}}